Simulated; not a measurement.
{"formula": "SrMn7O12", "space_group": "Im-3", "property": "shifts of the vibrations at Γ with pressure", "method": {"name": "harmonic modes at Γ, from force constants by displacements in r²SCAN+U, in cells with 2% less and more volume, with the shape and atoms relaxed, in the same magnetic order", "program": "The DFT code, with our own scripts for the modes and their slopes", "known_error": "In our only test on a metal, Sb, the slope was nearly twice the measured one, while in 14 insulators without moments, half of 62 measured slopes, all under 10 cm⁻¹ per GPa, were met within 0.4."}, "notes": ["A Grüneisen parameter is −d ln ν/d ln V, and a slope is that times the frequency over the bulk modulus, both at zero pressure and 0 K.", "In our tests, two codes' Grüneisen parameters differed by up to 0.15 for lines above 170 cm⁻¹, and mostly by up to 0.4 for those from 90 to 150, and none under 90 was compared. For a line near 90 cm⁻¹ that pressure softens fast, they were −5.9 and −4.4.", "In our tests on 20 non-magnetic metals in r²SCAN, 1.5 times the k-points along each axis changed the highest line's Grüneisen parameter by 3% or less in 18, and by 10 and 14% in the other two.", "The k-points can move a metal's low modes far: in our tests a denser mesh raised one by half in one metal, and made a large imaginary one real in another.", "The remaining notes are on the crystal's structure and ground state.", "r²SCAN+U can choose the wrong magnetic order, or give one to a crystal that really has none."], "caution": "Some of these results are doubtful; see the notes after them.", "values": {"highest_mode_slope_cm-1_per_GPa": 4.5, "highest_mode_gruneisen_parameter": 1.52, "least_gruneisen_parameter_of_modes_from_50_cm-1": -0.1, "modes": [{"frequency_cm-1": 101, "symmetry": "Tu", "allowed_in": "infrared", "gruneisen_parameter": -0.1, "slope_cm-1_per_GPa": 0.0, "kinetic_energy_and_motion": "Mn 88%"}, {"frequency_cm-1": 151, "symmetry": "Tu", "allowed_in": "infrared", "gruneisen_parameter": 2.0, "slope_cm-1_per_GPa": 1.6, "kinetic_energy_and_motion": "Sr 73%, Mn 22%"}, {"frequency_cm-1": 187, "symmetry": "Tu", "allowed_in": "infrared", "gruneisen_parameter": 0.67, "slope_cm-1_per_GPa": 0.6, "kinetic_energy_and_motion": "Mn 72%, O 28%"}, {"frequency_cm-1": 208, "symmetry": "Tg", "allowed_in": "Raman", "gruneisen_parameter": 2.51, "slope_cm-1_per_GPa": 2.7, "kinetic_energy_and_motion": "O 100%"}, {"frequency_cm-1": 224, "symmetry": "Eu", "allowed_in": "neither Raman nor infrared", "gruneisen_parameter": 0.75, "slope_cm-1_per_GPa": 0.8, "kinetic_energy_and_motion": "Mn 90%"}, {"frequency_cm-1": 228, "symmetry": "Au", "allowed_in": "neither Raman nor infrared", "gruneisen_parameter": 0.34, "slope_cm-1_per_GPa": 0.4, "kinetic_energy_and_motion": "Mn 85%"}, {"frequency_cm-1": 251, "symmetry": "Tu", "allowed_in": "infrared", "gruneisen_parameter": 0.93, "slope_cm-1_per_GPa": 1.2, "kinetic_energy_and_motion": "Mn 76%, O 20%"}, {"frequency_cm-1": 307, "symmetry": "Tg", "allowed_in": "Raman", "gruneisen_parameter": 3.01, "slope_cm-1_per_GPa": 4.7, "kinetic_energy_and_motion": "O 100%; stretches Mn–O"}, {"frequency_cm-1": 308, "symmetry": "Tu", "allowed_in": "infrared", "gruneisen_parameter": 1.45, "slope_cm-1_per_GPa": 2.3, "kinetic_energy_and_motion": "O 49%, Mn 47%"}, {"frequency_cm-1": 330, "symmetry": "Eg", "allowed_in": "Raman", "gruneisen_parameter": 0.59, "slope_cm-1_per_GPa": 1.0, "kinetic_energy_and_motion": "O 100%"}, {"frequency_cm-1": 332, "symmetry": "Tu", "allowed_in": "infrared", "gruneisen_parameter": 1.04, "slope_cm-1_per_GPa": 1.8, "kinetic_energy_and_motion": "O 53%, Mn 46%"}, {"frequency_cm-1": 341, "symmetry": "Tg", "allowed_in": "Raman", "gruneisen_parameter": 2.89, "slope_cm-1_per_GPa": 5.0, "kinetic_energy_and_motion": "O 100%; stretches Mn–O"}, {"frequency_cm-1": 399, "symmetry": "Tu", "allowed_in": "infrared", "gruneisen_parameter": 1.41, "slope_cm-1_per_GPa": 2.9, "kinetic_energy_and_motion": "Mn 78%, O 22%"}, {"frequency_cm-1": 418, "symmetry": "Tu", "allowed_in": "infrared", "gruneisen_parameter": 1.13, "slope_cm-1_per_GPa": 2.4, "kinetic_energy_and_motion": "Mn 60%, O 39%"}, {"frequency_cm-1": 434, "symmetry": "Ag", "allowed_in": "Raman", "gruneisen_parameter": 0.79, "slope_cm-1_per_GPa": 1.8, "kinetic_energy_and_motion": "O 100%"}, {"frequency_cm-1": 484, "symmetry": "Tg", "allowed_in": "Raman", "gruneisen_parameter": 1.41, "slope_cm-1_per_GPa": 3.5, "kinetic_energy_and_motion": "O 100%; stretches Mn–O"}, {"frequency_cm-1": 490, "symmetry": "Tu", "allowed_in": "infrared", "gruneisen_parameter": 1.88, "slope_cm-1_per_GPa": 4.7, "kinetic_energy_and_motion": "O 81%, Mn 19%; stretches Mn–O"}, {"frequency_cm-1": 491, "symmetry": "Au", "allowed_in": "neither Raman nor infrared", "gruneisen_parameter": 2.54, "slope_cm-1_per_GPa": 6.4, "kinetic_energy_and_motion": "O 85%; stretches Mn–O"}, {"frequency_cm-1": 506, "symmetry": "Ag", "allowed_in": "Raman", "gruneisen_parameter": 1.14, "slope_cm-1_per_GPa": 3.0, "kinetic_energy_and_motion": "O 100%; stretches Mn–O"}, {"frequency_cm-1": 523, "symmetry": "Eu", "allowed_in": "neither Raman nor infrared", "gruneisen_parameter": 2.35, "slope_cm-1_per_GPa": 6.3, "kinetic_energy_and_motion": "O 90%; stretches Mn–O"}, {"frequency_cm-1": 540, "symmetry": "Tu", "allowed_in": "infrared", "gruneisen_parameter": 1.33, "slope_cm-1_per_GPa": 3.7, "kinetic_energy_and_motion": "O 78%, Mn 22%; stretches Mn–O"}, {"frequency_cm-1": 572, "symmetry": "Eg", "allowed_in": "Raman", "gruneisen_parameter": 1.15, "slope_cm-1_per_GPa": 3.4, "kinetic_energy_and_motion": "O 100%; stretches Mn–O"}, {"frequency_cm-1": 579, "symmetry": "Tu", "allowed_in": "infrared", "gruneisen_parameter": 1.52, "slope_cm-1_per_GPa": 4.5, "kinetic_energy_and_motion": "O 88%; stretches Mn–O"}], "bulk_modulus_GPa": 196}, "structure": {"cell": {"a": 7.426}, "sites": [["Sr", "2a", 0, 0, 0], ["Mn", "6b", 0, 0.5, 0.5], ["Mn", "8c", 0.25, 0.25, 0.25], ["O", "24g", 0, 0.1799, 0.3116]], "relaxed_in": "r²SCAN+U (U = 1.7 eV on Mn)", "starting_structure": "a calculated one from the Materials Project"}, "ground_state": {"method": "r²SCAN+U", "program": "dft", "energy_above_hull_meV_per_atom": 0, "magnetic_order": "ferromagnetic", "kind_of_order_is_decided_in_this_method": false}, "notes_on_the_results": {"notes": ["If it's really a metal, free electrons largely hide the infrared lines.", "A separate calculation of its harmonic spectrum, by frozen waves, found no imaginary mode at its own wavevectors.", "The remaining notes are on the crystal's structure and ground state.", "The Mn ions lie on a symmetry axis and, by a rough count from the net moment, may have their d level partly filled, and no run started from a Jahn–Teller distortion that alternates from ion to ion. So r²SCAN+U could have missed a gap that needs such a distortion, or an order of the orbitals or charges.", "The ground state's Fermi level lies about 1.0 eV above a gap of about 0.4 eV, with 3 electrons between them for every 20 atoms.", "The crystal comes out as a metal with its U, which suits insulators: a U favours moments, and an order of charges or orbitals that would open a gap can be missed."]}, "run_times": {"this_property": ["r²SCAN+U relaxation in a fixed cell, 3 runs (20 atoms, 8×8×8 k-mesh, spin-polarised, 3 steps): 16 to 29 s each on 16 vCPUs (AMD EPYC), summing to 69 s.", "r²SCAN+U finite-difference Γ-point phonons with their ground state, 3 runs (20 atoms, 8×8×8 k-mesh, spin-polarised): 8.1 to 17 min each on 16 vCPUs (AMD EPYC), summing to 41 min.", "Together these used 11 vCPU-hours."]}}